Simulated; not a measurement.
{"formula": "MnNiGa2", "space_group": "P4/mmm", "property": "magnetocrystalline anisotropy and orbital moments", "method": {"name": "r²SCAN with spin–orbit coupling, in the projected form, by second variation, summed by tetrahedra", "program": "dft", "known_error": "On 20 ferromagnetic metals in our tests, given their measured structures and orders, it had the measured easy direction for 16 and the anisotropy constant within a factor of two for 10, but another order can reverse its sign. r²SCAN has no unique form for spins that can tilt. On 60 random magnets with small cells, in the DFT code but with smearing, older PAW data and coarser k-meshes, the spin–orbit part in its multicollinear form, which we trust less, differed from the projected form's by a median of 21%, and had the other sign for 6. In the projected form, second variation came within 10% of self-consistent runs for 56 of the 58 of those that had both."}, "notes": ["The anisotropy field is 2K/M, the magnetic hardness is √(K/μ₀M²), and the bound on the energy product is for a coercivity as large as that field.", "The anisotropy is for 0 K, and includes the dipolar energy. We haven't tested the orbital moments against measurements.", "The remaining notes are on the crystal's structure and ground state.", "r²SCAN can give a metal moments that are too large, or that the real one lacks, and can choose the wrong order."], "values": {"anisotropy_constant_MJ_per_m3": 0.46, "anisotropy_energy_meV_per_magnetic_atom": 0.15, "easy_axis": "c", "direction_is_clear_of_the_k_point_error": true, "anisotropy_field_T": 1.7, "magnetic_hardness_parameter": 1.1, "bound_on_the_energy_product_kJ_per_m3": 96, "spin_magnetisation_T": 0.69, "orbital_moments_μB": {"spins along c": {"Mn": 0.018, "Ni": 0.008}, "spins along a": {"Mn": 0.011, "Ni": 0.007}}}, "structure": {"cell": {"a": 2.775, "c": 6.706}, "sites": [["Mn", "1a", 0, 0, 0], ["Ni", "1b", 0, 0, 0.5], ["Ga", "2h", 0.5, 0.5, 0.2693]], "relaxed_in": "r²SCAN", "starting_structure": "a calculated one from the Alexandria database"}, "ground_state": {"method": "r²SCAN", "program": "dft", "energy_above_hull_meV_per_atom": 62, "magnetic_order": "ferromagnetic"}, "notes_on_the_results": {"notes": ["Spin–orbit coupling is added to the collinear state by second variation. In r²SCAN the spin moments within atomic spheres are Mn 3.30, Ni −0.08, Ga −0.06 μB.", "The easy axis is c. Spins at right angles to it, along a, cost 0.149 meV per magnetic atom more, so K = 0.46 MJ/m³, to within about 0.01 from the k-points and how they are summed.", "In meV per magnetic atom, the energy along a less that along c is made of +0.264 from spin–orbit coupling in second variation with smearing, +0.001 from removing the smearing and −0.116 from the dipolar fields between the atoms (without a sample's shape). Half the change in each element's spin–orbit energy is Mn +0.210, Ni +0.020, Ga +0.035. That splits what two elements cause together equally between them, and would add up to the first part if second order were exact.", "Orbital moments are means over a site's atoms, projected on orthogonalised (Löwdin) atomic orbitals, in second variation, and positive where parallel to the atom's spin.", "The dipolar part is summed over the spin density of the run without spin–orbit coupling. It leaves out each atom's field on itself, taking an atom to be all the points that lie nearest to it. With touching spheres as the atoms, it would be −0.114 meV per magnetic atom, in place of −0.116.", "In its projected form, r²SCAN sees the spin density only along the direction that is being tested, so a tilt of the spins away from that direction has no exchange field.", "The finest k-mesh has 8,112 points. The directions' energies are summed on it by tetrahedra, which have no smearing but converge more slowly with the k-mesh. The density, the spin and orbital moments and the elements' shares have a Gaussian smearing of 0.1 eV. The PAW data and the cutoff, of 528 eV, are the defaults of the DFT code."]}, "run_times": {"this_property": ["r²SCAN single point (4 atoms, 1,014 k-points, spin-polarised): 8 s on 4 vCPUs (Intel Xeon).", "NumPy and SciPy, dipolar sum over the spin density: 1 s on 4 vCPUs (Intel Xeon).", "r²SCAN single point with force-theorem magnetic anisotropy, continued from the converged state (4 atoms, 1,014 k-points, 8,112-point k-mesh for the non-self-consistent bands, spin-polarised): 54 s on 4 vCPUs (Intel Xeon).", "Together these used 4.2 vCPU-minutes."]}}